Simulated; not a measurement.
{"formula": "Nb2Pd3Se8", "space_group": "Pbam", "property": "point defect", "of": {"defect": "interstitial H"}, "method": {"name": "r²SCAN supercell at one k-point, searched from several starting structures in PBEsol, corrected for its size, and set against HSE06's band edges", "program": "VASP 6.6.1, with our DFT code for the band edges and the permittivity, and pydefect 0.10.1 for the correction"}, "notes": ["Charges from +1 to −1 were calculated, in a supercell of 78 atoms whose images lie 10.8 Å apart. There, at one mean-value k-point, away from Γ, VASP relaxed twelve defect structures with PBEsol, and then, with r²SCAN, the best at each charge that the defect held. A relaxation stops, often at its first step in the second functional, once it is predicted to gain under 4 meV more in the first or 8 meV in the second, and that gain is counted. One that runs out of steps may have up to 50 meV left. The size correction (after Kumagai and Oba) uses a static permittivity of 12.9 to 19.2 by axis.", "This method has missed carriers that trap themselves on low-spin Co in its oxides, so it may miss one on Pd here, and a level near a band edge may in truth be deeper.", "H₂ is taken as no richer than at 1000 K and 1 bar, and all else is at 0 K."], "values": {"host_band_gap_eV": 1.01, "stable_charges": [1, 0], "transition_levels": [{"charges": "+1/0", "above_valence_band_eV": 0.88, "below_conduction_band_eV": 0.13, "kind": "probably a shallow donor"}], "formation_energy_with_fermi_level_at_valence_band_top_eV": {"+1": 0.63, "0": 1.51, "-1": 2.63}, "formation_energy_with_fermi_level_in_mid_gap_eV": 1.13, "growth_for_these_energies": {"favours_the_defect": "most", "chemical_potentials_from_elements_at_0_K_eV": {"H": -0.71}, "in_equilibrium_with": ["H₂ gas at 1000 K and 1 bar"]}, "unpaired_electrons": {"+1": 0, "0": 1}}, "structure": {"cell": {"a": 11.029, "b": 15.384, "c": 3.592}, "sites": [["Pd", "2a", 0, 0, 0], ["Pd", "4g", 0.1398, 0.2776, 0], ["Nb", "4h", 0.2, 0.8776, 0.5], ["Se", "4g", 0.0316, 0.8427, 0], ["Se", "4g", 0.2227, 0.0011, 0], ["Se", "4h", 0.0672, 0.3756, 0.5], ["Se", "4h", 0.2341, 0.7131, 0.5]], "relaxed_in": "r²SCAN", "starting_structure": "a calculated one from the Materials Project"}, "ground_state": {"method": "r²SCAN", "program": "our DFT code", "energy_above_hull_meV_per_atom": 0, "magnetic_order": "none"}, "notes_on_the_results": {"notes": ["Aligned by the mean electrostatic potential, HSE06's valence-band top lies 0.25 eV below r²SCAN's, and its conduction-band bottom 0.05 eV above r²SCAN's, whose gap is 0.70 eV with the supercell's settings. Unless it is said below, a deep level stays put while those edges move, so its depth changes by that edge's shift.", "No negative state was found to be stable in the gap (though the crossing (0/−1) lies only 0.11 eV inside the conduction band). At a charge of 0 the electron has a wide orbital made of the band's own states, so that electron's energy is counted from the conduction-band bottom, and moves with it from r²SCAN to HSE06.", "At a charge of +1, it has 2 Pd at 1.72 Å. At a charge of 0, with one unpaired electron and 79% of the atoms' spin on six Nb and two Pd, it has 2 Pd at 1.73 Å.", "At a charge of −1 it or the atoms near it can rearrange, but the best such structure that was found misses being stable by 0.11 eV where it comes nearest: it has 2 Pd at 1.78 Å and 1 Nb at 2.36 Å.", "The level (+1/0) is probably shallow, since nearly all of its depth is the correction for the cell's size. Only its likeliest places were calculated, so a lower one may have been missed. Only the nearest neighbours are listed, so longer bonds may be left out.", "The remaining notes are on the crystal's structure and ground state.", "At its size, the gap in r²SCAN is typically 20 to 40% too narrow, by our tests, and can be under half the real one."], "on_the_method": {"known_error": "This sort of defect wasn't checked systematically, but donors' levels deeper than 0.1 eV were 0.4 eV from measured ones on average, and anion vacancies' 0.6 eV; formation energies were 0.5 eV off for Schottky and Frenkel pairs, nearly all in halides, and a like calculation of neutral oxygen vacancies was 0.8 eV off."}}, "run_times": {"this_property": ["Our DFT code, r²SCAN single point (26 atoms, 20 k-points): 37 s on 4 vCPUs (Intel Xeon).", "Our DFT code, HSE06 single point with band energies (26 atoms, 24 k-points, bands at 4 k-points): 7.4 min on 32 vCPUs (Intel Xeon).", "Our DFT code, HSE06 single point (26 atoms, 24 k-points): 7.0 min on 32 vCPUs (Intel Xeon).", "Our DFT code, r²SCAN single point with band energies (26 atoms, 32 k-points, bands at 4 k-points): 84 s on 4 vCPUs (Intel Xeon).", "Our DFT code, r²SCAN DFPT Γ-point phonons, permittivity and Born charges with their ground state (26 atoms, 72 k-points, further k-points of its own for the field's response): 11 min on 16 vCPUs (Intel Xeon).", "pydefect, finite-size charge corrections, 12 runs: 2 s each on 4 vCPUs (AMD EPYC), summing to 24 s.", "Its runs, timed or not, include those on the perfect crystal, and any on an element, but not those behind its hull of competing phases."]}}